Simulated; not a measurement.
{"formula": "Rh2CrSn", "space_group": "I4/mmm", "property": "electric field gradients and quadrupole couplings", "method": {"name": "r²SCAN", "program": "dft", "known_error": "In our tests on 74 crystals, none a known magnet or with a U, 83 quadrupole couplings lay typically 10% from the measured ones, but small ones can be far off, and in four salts with nearly degenerate d orbitals Fe's Mössbauer splittings were mostly 1.6 to 3 times too large."}, "notes": ["The gradients are for atoms at rest. Vzz is the tensor's principal value of largest size. A coupling is the size of eQVzz/h, for the isotope's tabulated quadrupole moment Q (Stone, IAEA, INDC(NDS)-0833, 2021).", "Spin–orbit coupling is left out, which can move the gradients at and beside Sn. In our tests it moved some heavy elements' by next to nothing, and Bi's in Bi₂Se₃ by over half.", "The gradients are those of the magnetic state, whose order, uneven filling of the orbitals or slight distortion can give a site a gradient or an asymmetry that the structure's symmetry forbids. Where it makes a site's atoms differ, the largest is given. An NQR line leaves out the hyperfine field of that order, which would split it.", "The remaining notes are on the crystal's structure and ground state.", "r²SCAN can give a metal moments that are too large, or that the real one lacks, and can choose the wrong order."], "caution": "Some of these results are doubtful; see the notes after them.", "structure": {"cell": {"a": 4.108, "c": 7.174}, "sites": [["Rh", "4d", 0, 0.5, 0.25], ["Cr", "2a", 0, 0, 0], ["Sn", "2b", 0, 0, 0.5]], "relaxed_in": "r²SCAN", "starting_structure": "a calculated one from the Materials Project"}, "values": {"sites": {"Rh": {"Vzz_1e21_V_per_m2": 1.96, "asymmetry": 0.0}, "Cr": {"Vzz_1e21_V_per_m2": 0.52, "asymmetry": 0.0, "Vzz_axis": "along c", "isotope": "53Cr", "quadrupole_coupling_size_MHz": 1.88, "highest_NQR_line_MHz": 0.941}, "Sn": {"Vzz_1e21_V_per_m2": -1.81, "asymmetry": 0.0}}}, "ground_state": {"method": "r²SCAN", "program": "dft", "energy_above_hull_meV_per_atom": 0, "magnetic_order": "antiferromagnetic"}, "notes_on_the_results": {"notes": ["By Löwdin's projections, Cr's d orbitals hold 4.91 electrons, and dxy + dx²−y² − (dxz + dyz)/2 − dz² is +0.09, with z along the axis of Vzz. These counts move charge from anions to cations, so they compare only between sites with like neighbours, and to about 0.03 electron. A positive imbalance makes Vzz more positive, but uneven p orbitals, which aren't counted, often outweigh it.", "At Rh and Sn, a coarser mesh of k-points may change the gradient by up to a quarter, or by 0.04 × 10²¹ V/m² where it is small."]}, "run_times": {"this_property": ["r²SCAN single point with electric field gradients, 2 runs (8 atoms, spin-polarised): 9 s (1,452 k-points) and 14 s (3,136 k-points) on 16 vCPUs (AMD EPYC).", "r²SCAN single point (8 atoms, 720 k-points, spin-polarised): 26 s on 4 vCPUs (AMD EPYC).", "Together these used 7.9 vCPU-minutes."]}}